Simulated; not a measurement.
{"formula": "La2Ni4GeSi3", "space_group": "P-4m2", "property": "relaxed structure and formation energy", "method": {"name": "r²SCAN", "program": "dft", "known_error": "On alloys and other crystals with few anions or none in our tests, it missed measured formation enthalpies by 0.05 eV per atom and volumes by 1.5% on average. Its competing phases and elements may have used any of our builds. Put on one zero, their energies agreed within 0.13 meV per atom in nine of ten, but about one magnetic run in fifty ended in another state."}, "notes": ["A learned potential took the relaxation's first steps, and DFT finished it. No distortion of lower symmetry was looked for, except any that an order of spins or orbitals brings, so the crystal may be unstable against one.", "The hull is built from a list of measured and predicted phases of these elements, in the same method. Most of those were relaxed by a learned potential and then loosely by DFT, which in a few left the potential's cell as it was.", "In our tests the cohesive energies of 22 transition metals missed by 0.4 eV per atom on average, and a compound carries its elements' errors in proportion.", "The states at the Fermi level are averaged over about 0.1 eV.", "A label such as Ni1 counts that element's sites, in the structure's order.", "Our list of phases has no other structure of this formula, so none was compared."], "values": {"formation_energy_eV_per_atom": -0.748, "energy_above_hull_meV_per_atom": 28, "cohesive_energy_eV_per_atom": 5.18, "band_gap_eV": 0.0, "states_at_fermi_level_per_eV_per_atom": 0.64, "unenhanced_sommerfeld_coefficient_mJ_per_K2_per_mol_of_atoms": 1.5, "density_g_per_cm3": 6.81, "volume_Å3_per_atom": 16.33, "magnetic_order": "none", "dimensions_of_bonding": 3, "is_polar": false, "nearest_neighbours_Å": {"Ni–Si": 2.36, "Ni–Ge": 2.39, "La–Ni": 3.14}, "neighbours": {"La": "8 Ni (4 at 3.14 and 4 at 3.17 Å), 6 Si (4 at 3.16 and 2 at 3.17 Å) and 2 Ge at 3.17 Å [1 more Si at 3.58 Å]", "Ni1 and Ni2": "4 Si at 2.36 Å, 4 Ni at 2.91 Å and 4 La at 3.17 Å", "Ni3": "2 Ge at 2.39 Å, 3 Si (2 at 2.39 and 1 at 2.45 Å) and 4 La at 3.14 Å", "Ge": "4 Ni at 2.39 Å, 4 Si at 2.91 Å and 4 La at 3.17 Å", "Si1": "4 Ni at 2.39 Å, 4 Ge at 2.91 Å and 4 La at 3.17 Å", "Si2": "5 Ni (4 at 2.36 and 1 at 2.45 Å) and 4 La at 3.16 Å [1 more La at 3.58 Å]"}, "shortest_distances_of_other_pairs_Å": {"Si–Si": 3.73}, "lowest_mixture_of_other_formulas": [{"formula": "LaNi5Si3", "space_group": "Cmcm", "share_of_atoms": 0.45, "formation_energy_eV_per_atom": -0.698, "structure_is_from": "Alexandria"}, {"formula": "LaNiGeSi", "space_group": "Cmcm", "share_of_atoms": 0.28, "formation_energy_eV_per_atom": -0.853, "structure_is_by_analogy": true}, {"formula": "LaNi2Si2", "space_group": "I4/mmm", "share_of_atoms": 0.2, "formation_energy_eV_per_atom": -0.778, "structure_is_from": "the Materials Project"}, {"formula": "La4Ge3", "space_group": "I-43d", "share_of_atoms": 0.07, "formation_energy_eV_per_atom": -0.974, "structure_is_by_analogy": true}], "energy_above_that_mixture_meV_per_atom": 28}, "structure": {"cell": {"a": 4.11, "c": 9.664}, "sites": [["La", "2g", 0, 0.5, 0.2497], ["Ni", "1a", 0, 0, 0], ["Ni", "1b", 0.5, 0.5, 0], ["Ni", "2g", 0, 0.5, 0.626], ["Ge", "1c", 0.5, 0.5, 0.5], ["Si", "1d", 0, 0, 0.5], ["Si", "2g", 0, 0.5, 0.8794]], "relaxed_in": "r²SCAN", "before_relaxation": {"source": "a calculated one from the Alexandria database", "space_group": "P-4m2", "cell": {"a": 4.138, "c": 9.659}, "sites": [["La", "2g", 0, 0.5, 0.2488], ["Ni", "1a", 0, 0, 0], ["Ni", "1b", 0.5, 0.5, 0], ["Ni", "2g", 0, 0.5, 0.628], ["Ge", "1c", 0.5, 0.5, 0.5], ["Si", "1d", 0, 0, 0.5], ["Si", "2g", 0, 0.5, 0.8787]]}}, "notes_on_the_results": {"notes": ["The formation energy is relative to double hcp La, ferromagnetic fcc Ni, diamond Ge and diamond Si.", "No lower state came from starting with parallel or opposed spins. The first, coarse run had moments, which died in the relaxation."]}, "run_times": {"relaxation_and_ground_state": ["The learned potential PET-OMat, first guess at the structure, which DFT may not use (10 atoms): 10 s on 4 vCPUs (AMD EPYC).", "r²SCAN single point, 10 runs: from 10 s (10 atoms, 196 k-points, light settings) to 68 s (20 atoms, 98 k-points, spin-polarised, light settings) on 4 vCPUs (AMD EPYC), summing to 3.7 min.", "r²SCAN single point, 2 runs (20 atoms, spin-polarised, light settings): 18 s (128 k-points) and 36 s (108 k-points) on 16 vCPUs (AMD EPYC).", "r²SCAN relaxation, 2 runs (10 atoms, 256 k-points, spin-polarised, 5 steps): 18 to 22 s each on 16 vCPUs (AMD EPYC).", "r²SCAN single point with band energies (10 atoms, 256 k-points, bands at 148 k-points): 12 s on 16 vCPUs (AMD EPYC).", "Together these used 44 vCPU-minutes."]}}